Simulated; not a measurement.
{"formula": "Zn2In2O5", "space_group": "P6_3/mmc", "property": "band gap", "method": {"name": "HSE06, without phonons or spin–orbit coupling, but for the values that name the coupling", "program": "dft", "known_error": "In our tests on 31 oxides and halides of Zn, Cd, Ga, In, Ge, Sn or Sb, HSE06's gap was nearly always narrower than the measured one, by 0.55 eV on average."}, "structure": {"cell": {"a": 3.43, "c": 22.791}, "sites": [["Zn", "4f", "1/3", "2/3", 0.6307], ["In", "2a", 0, 0, 0], ["In", "2c", "1/3", "2/3", 0.25], ["O", "2d", "1/3", "2/3", 0.75], ["O", "4f", "1/3", "2/3", 0.1544], ["O", "4f", "1/3", "2/3", 0.5449]], "relaxed_in": "r²SCAN", "starting_structure": "a calculated one from the Materials Project"}, "values": {"band_gap_eV": 2.44, "gap_type": "direct", "valence_top_at": "Γ", "conduction_bottom_at": "Γ", "least_direct_gap_eV": 2.44, "band_gap_with_spin_orbit_eV": 2.42}, "measured": ["Measured on Zn2In2O5 (phase not stated): band gap 2.9 eV (3.6e+20 carriers per cm³).", "Measured on Zn2In2O5 (phase not stated): band gap 2.8 eV (n-type conducting)."], "ground_state": {"method": "r²SCAN", "program": "dft", "energy_above_hull_meV_per_atom": 97, "band_gap_eV": 1.29, "magnetic_order": "none"}, "notes_on_the_results": {"notes": ["The gap with spin–orbit coupling is HSE06's, less the 0.02 eV that the coupling takes from the gap in r²SCAN on this structure.", "The remaining notes are on the crystal's structure and ground state.", "The crystal's relaxation began in space group P6_3mc with 18 atoms in the primitive cell, and ended within 0.03 Å of the higher symmetry of space group P6_3/mmc."]}, "run_times": {"this_property": ["HSE06 single point with band energies (18 atoms, 128 k-points, bands at 2 k-points): 43 s on 16 vCPUs (AMD EPYC).", "r²SCAN+SOC single point with band energies (18 atoms, 49 k-points, with a search for the band edges over many further k-points): 15 s on 16 vCPUs (AMD EPYC).", "Together these used 15 vCPU-minutes.", "Of these, the runs added for a study of the band edges with spin–orbit coupling (methods run: r²SCAN+SOC) used 4.0 vCPU-minutes.", "A calculation may also rest on runs that weren't added for it."]}}